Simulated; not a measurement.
{"formula": "MgCdS2", "space_group": "Pna2_1", "property": "elastic stiffness", "method": {"name": "r²SCAN, from the stresses under strains of about 1% with the atoms relaxed, at 0 K", "program": "dft", "known_error": "In our tests of r²SCAN on semiconductors and insulators without moments, the bulk modulus was typically 6% from the measured one (167 crystals), and the shear modulus 4%, mostly too high (57)."}, "notes": ["The constants are the independent ones, in Voigt's notation, with x along a and y in the plane of a and b.", "The first three moduli are a polycrystal's, as Hill's means of Reuss's and Voigt's bounds, and they give the sound speeds and the Debye temperature. The hydrostatic bulk modulus is a single crystal's, in the limit of zero pressure. The minimum conductivity is Cahill's estimate of what vibrations alone would carry in the same solid fully disordered, at high temperature, and isn't the crystal's.", "An elastically stable crystal can still have unstable vibrations.", "The remaining notes are on the crystal's structure and ground state.", "The gap in r²SCAN is typically 20 to 30% too narrow, by our tests."], "values": {"bulk_modulus_GPa": 60.0, "shear_modulus_GPa": 18.8, "young_modulus_GPa": 51.0, "poisson_ratio": 0.36, "elastically_stable": true, "elastic_constants_GPa": {"C11": 86.7, "C12": 50.2, "C13": 43.3, "C22": 86.3, "C23": 43.3, "C33": 93.0, "C44": 16.8, "C55": 16.8, "C66": 18.2}, "density_g_per_cm3": 3.48, "hydrostatic_bulk_modulus_GPa": 60.0, "bulk_modulus_bounds_GPa": [60.0, 60.0], "shear_modulus_bounds_GPa": [18.6, 19.0], "universal_anisotropy_index": 0.11, "bulk_over_shear_modulus": 3.19, "young_moduli_along_x_y_z_GPa": [52.9, 52.6, 65.6], "linear_compressibilities_along_x_y_z_per_TPa": [5.51, 5.58, 5.59], "longitudinal_sound_speed_km_per_s": 4.94, "transverse_sound_speed_km_per_s": 2.32, "mean_sound_speed_km_per_s": 2.62, "debye_temperature_K": 270, "minimum_lattice_thermal_conductivity_W_per_m_K": 0.64}, "structure": {"cell": {"a": 7.085, "b": 8.175, "c": 6.623}, "sites": [["Mg", "4a", 0.0823, 0.1255, 0], ["Cd", "4a", 0.0853, 0.6244, 0.0002], ["S", "4a", 0.0766, 0.1184, 0.37], ["S", "4a", 0.0893, 0.6317, 0.3858]], "relaxed_in": "r²SCAN", "starting_structure": "a calculated one from the Alexandria database"}, "ground_state": {"method": "r²SCAN", "program": "dft", "energy_above_hull_meV_per_atom": 11, "magnetic_order": "none"}, "run_times": {"this_property": ["r²SCAN relaxation in a fixed cell for the elastic constants, 7 runs (16 atoms, 48 k-points): from 12 s (3 steps) to 19 s (4 steps) on 16 vCPUs (AMD EPYC), summing to 2.0 min."]}}